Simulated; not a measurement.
{"formula": "C26H28CoF2N4O10", "space_group": "P-1", "property": "electric field gradients and quadrupole couplings", "method": {"name": "r²SCAN+rVV10", "program": "dft", "known_error": "In our tests on 74 crystals, none a known magnet or with a U, 83 quadrupole couplings lay typically 10% from the measured ones, but small ones can be far off, and in four salts with nearly degenerate d orbitals Fe's Mössbauer splittings were mostly 1.6 to 3 times too large."}, "notes": ["The gradients are for atoms at rest. Vzz is the tensor's principal value of largest size. A coupling is the size of eQVzz/h, for the isotope's tabulated quadrupole moment Q (Stone, IAEA, INDC(NDS)-0833, 2021). A site's number counts its element's sites in the structure's order.", "The gradients are those of the magnetic state, whose order, uneven filling of the orbitals or slight distortion can give a site a gradient or an asymmetry that the structure's symmetry forbids. Where it makes a site's atoms differ, the largest is given. An NQR line leaves out the hyperfine field of that order, which would split it.", "Our tests had no ²H, and no ¹⁴N in a molecule. Where water or a CH₃, NH₃ or NH₄ group turns, a measured coupling is an average, and can be far smaller.", "The remaining notes are on the crystal's structure and ground state.", "Without a U, the gap in r²SCAN+rVV10 of a compound with moments on an open d shell can be several times too narrow.", "r²SCAN+rVV10 can choose the wrong magnetic order, or give one to a crystal that really has none."], "caution": "Some of these results are doubtful; see the notes after them.", "structure": {"cell": {"a": 7.164, "b": 7.157, "c": 14.401, "alpha": 81.41, "beta": 77.01, "gamma": 63.77}, "sites": [["N", "2i", 0.0585, 0.9406, 0.1411], ["N", "2i", 0.4489, 0.9439, 0.6278], ["H", "2i", 0.0324, 0.3395, 0.9369], ["H", "2i", 0.1366, 0.9198, 0.4003], ["H", "2i", 0.1371, 0.5846, 0.8614], ["H", "2i", 0.1495, 0.5085, 0.5241], ["H", "2i", 0.1876, 0.2624, 0.0071], ["H", "2i", 0.2445, 0.0235, 0.8029], ["H", "2i", 0.3013, 0.6174, 0.9982], ["H", "2i", 0.3688, 0.898, 0.0972], ["H", "2i", 0.4333, 0.8826, 0.2613], ["H", "2i", 0.4034, 0.7281, 0.9077], ["H", "2i", 0.4595, 0.5336, 0.7426], ["H", "2i", 0.4699, 0.4939, 0.5741], ["H", "2i", 0.4276, 0.0746, 0.428], ["H", "2i", 0.484, 0.8634, 0.6905], ["Co", "1a", 0, 0, 0], ["C", "2i", 0.0281, 0.4462, 0.3343], ["C", "2i", 0.0393, 0.425, 0.2383], ["C", "2i", 0.0765, 0.048, 0.6907], ["C", "2i", 0.1175, 0.9235, 0.3273], ["C", "2i", 0.0982, 0.0417, 0.7848], ["C", "2i", 0.1421, 0.5644, 0.7877], ["C", "2i", 0.1507, 0.5256, 0.5973], ["C", "2i", 0.233, 0.3863, 0.1638], ["C", "2i", 0.2452, 0.9131, 0.159], ["C", "2i", 0.253, 0.0278, 0.6086], ["C", "2i", 0.2804, 0.9039, 0.2506], ["C", "2i", 0.323, 0.5367, 0.7209], ["C", "2i", 0.3272, 0.5167, 0.6259], ["O", "2i", 0.1446, 0.2113, 0.96], ["O", "2i", 0.2036, 0.4447, 0.0781], ["O", "2i", 0.2121, 0.0911, 0.5274], ["O", "2i", 0.285, 0.7498, 0.9631], ["O", "2i", 0.4124, 0.2957, 0.1867], ["F", "2i", 0.1948, 0.4467, 0.3627]], "relaxed_in": "r²SCAN+rVV10", "starting_structure": "a measured one from the Crystallography Open Database"}, "values": {"sites": {"N1": {"Vzz_1e21_V_per_m2": -7.2, "asymmetry": 0.19, "isotope": "14N", "quadrupole_coupling_size_MHz": 3.56, "highest_NQR_line_MHz": 2.84}, "N2": {"Vzz_1e21_V_per_m2": -6.05, "asymmetry": 0.36, "isotope": "14N", "quadrupole_coupling_size_MHz": 2.99, "highest_NQR_line_MHz": 2.51}, "H1": {"Vzz_1e21_V_per_m2": 3.12, "asymmetry": 0.13, "isotope": "2H", "quadrupole_coupling_size_MHz": 0.216, "highest_NQR_line_MHz": 0.169}, "H2": {"Vzz_1e21_V_per_m2": 2.75, "asymmetry": 0.03, "isotope": "2H", "quadrupole_coupling_size_MHz": 0.19, "highest_NQR_line_MHz": 0.144}, "H3": {"Vzz_1e21_V_per_m2": 2.86, "asymmetry": 0.05, "isotope": "2H", "quadrupole_coupling_size_MHz": 0.198, "highest_NQR_line_MHz": 0.151}, "H4": {"Vzz_1e21_V_per_m2": 2.86, "asymmetry": 0.08, "isotope": "2H", "quadrupole_coupling_size_MHz": 0.198, "highest_NQR_line_MHz": 0.153}, "H5": {"Vzz_1e21_V_per_m2": 3.59, "asymmetry": 0.11, "isotope": "2H", "quadrupole_coupling_size_MHz": 0.248, "highest_NQR_line_MHz": 0.193}, "H6": {"Vzz_1e21_V_per_m2": 2.77, "asymmetry": 0.09, "isotope": "2H", "quadrupole_coupling_size_MHz": 0.192, "highest_NQR_line_MHz": 0.148}, "H7": {"Vzz_1e21_V_per_m2": 3.59, "asymmetry": 0.12, "isotope": "2H", "quadrupole_coupling_size_MHz": 0.248, "highest_NQR_line_MHz": 0.193}, "H8": {"Vzz_1e21_V_per_m2": 2.78, "asymmetry": 0.06, "isotope": "2H", "quadrupole_coupling_size_MHz": 0.192, "highest_NQR_line_MHz": 0.147}, "H9": {"Vzz_1e21_V_per_m2": 2.88, "asymmetry": 0.05, "isotope": "2H", "quadrupole_coupling_size_MHz": 0.199, "highest_NQR_line_MHz": 0.152}, "H10": {"Vzz_1e21_V_per_m2": 2.68, "asymmetry": 0.17, "isotope": "2H", "quadrupole_coupling_size_MHz": 0.185, "highest_NQR_line_MHz": 0.147}, "H11": {"Vzz_1e21_V_per_m2": 2.81, "asymmetry": 0.06, "isotope": "2H", "quadrupole_coupling_size_MHz": 0.194, "highest_NQR_line_MHz": 0.149}, "H12": {"Vzz_1e21_V_per_m2": 2.91, "asymmetry": 0.06, "isotope": "2H", "quadrupole_coupling_size_MHz": 0.201, "highest_NQR_line_MHz": 0.154}, "H13": {"Vzz_1e21_V_per_m2": 2.83, "asymmetry": 0.19, "isotope": "2H", "quadrupole_coupling_size_MHz": 0.196, "highest_NQR_line_MHz": 0.156}, "H14": {"Vzz_1e21_V_per_m2": 3.32, "asymmetry": 0.16, "isotope": "2H", "quadrupole_coupling_size_MHz": 0.23, "highest_NQR_line_MHz": 0.182}, "Co": {"Vzz_1e21_V_per_m2": -13.2, "asymmetry": 0.4, "Vzz_axis": "at 86° to its shortest bond (to O)", "isotope": "59Co", "quadrupole_coupling_size_MHz": 134, "highest_NQR_line_MHz": 28.3}, "C1": {"Vzz_1e21_V_per_m2": -4.37, "asymmetry": 0.82}, "C2": {"Vzz_1e21_V_per_m2": 1.64, "asymmetry": 0.59}, "C3": {"Vzz_1e21_V_per_m2": 2.52, "asymmetry": 0.37}, "C4": {"Vzz_1e21_V_per_m2": 4.19, "asymmetry": 0.09}, "C5": {"Vzz_1e21_V_per_m2": 3.02, "asymmetry": 0.75}, "C6": {"Vzz_1e21_V_per_m2": 3.13, "asymmetry": 0.24}, "C7": {"Vzz_1e21_V_per_m2": 2.54, "asymmetry": 0.27}, "C8": {"Vzz_1e21_V_per_m2": 3.71, "asymmetry": 0.29}, "C9": {"Vzz_1e21_V_per_m2": 3.03, "asymmetry": 0.81}, "C10": {"Vzz_1e21_V_per_m2": 3.52, "asymmetry": 0.25}, "C11": {"Vzz_1e21_V_per_m2": 3.17, "asymmetry": 0.05}, "C12": {"Vzz_1e21_V_per_m2": 2.93, "asymmetry": 0.07}, "C13": {"Vzz_1e21_V_per_m2": 3.15, "asymmetry": 0.15}, "O1": {"Vzz_1e21_V_per_m2": -12.9, "asymmetry": 0.74, "isotope": "17O", "quadrupole_coupling_size_MHz": 7.98, "highest_NQR_line_MHz": 2.2}, "O2": {"Vzz_1e21_V_per_m2": -12.5, "asymmetry": 0.67, "isotope": "17O", "quadrupole_coupling_size_MHz": 7.73, "highest_NQR_line_MHz": 2.16}, "O3": {"Vzz_1e21_V_per_m2": -14.0, "asymmetry": 0.4, "isotope": "17O", "quadrupole_coupling_size_MHz": 8.66, "highest_NQR_line_MHz": 2.52}, "O4": {"Vzz_1e21_V_per_m2": -13.8, "asymmetry": 0.65, "isotope": "17O", "quadrupole_coupling_size_MHz": 8.55, "highest_NQR_line_MHz": 2.4}, "O5": {"Vzz_1e21_V_per_m2": -12.5, "asymmetry": 0.52, "isotope": "17O", "quadrupole_coupling_size_MHz": 7.73, "highest_NQR_line_MHz": 2.21}, "F": {"Vzz_1e21_V_per_m2": 27.4, "asymmetry": 0.2}}}, "ground_state": {"method": "r²SCAN+rVV10", "program": "dft", "energy_above_hull_meV_per_atom": 189, "magnetic_order": "ferromagnetic", "kind_of_order_is_decided_in_this_method": false}, "notes_on_the_results": {"notes": ["By Löwdin's projections, Co's d orbitals hold 7.26 electrons, and dxy + dx²−y² − (dxz + dyz)/2 − dz² is −0.43, with z along the axis of Vzz. These counts move charge from anions to cations, so they compare only between sites with like neighbours, and to about 0.03 electron. A positive imbalance makes Vzz more positive, but uneven p orbitals, which aren't counted, often outweigh it.", "Where the asymmetry is near 1, Vzz's sign and axis say little.", "The remaining notes are on the crystal's structure and ground state.", "Its volume ends 6% smaller than in the measured structure from which it began. The calculation leaves out thermal and zero-point expansion.", "The magnetic order is undecided, since the lowest states are too close to rank with confidence. The spins lie 7.2 Å or more apart and hardly couple, so they would be paramagnetic at all but the lowest temperatures."]}, "run_times": {"this_property": ["r²SCAN+rVV10 single point with electric field gradients (71 atoms, 72 k-points, spin-polarised): 4.1 min on 16 vCPUs (Intel Xeon).", "r²SCAN+rVV10 single point (71 atoms, 72 k-points, spin-polarised): 7.1 min on 16 vCPUs (Intel Xeon).", "Together these used 3.0 vCPU-hours."]}}